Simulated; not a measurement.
{"formula": "Ba2P2S6", "space_group": "P2_1/c", "property": "point defect", "of": {"defect": "Se on S's site", "site": ["S", "4e", 0.3136, 0.5265, 0.2508]}, "method": {"name": "HSE06 supercell at one k-point, with the atoms held where r²SCAN+rVV10 left them after a search in PBEsol, and corrected for its size", "program": "VASP 6.6.1, with our DFT code for the band gap and the permittivities, and pydefect 0.10.1 for the correction", "known_error": "This sort of defect wasn't checked systematically, but donors' levels deeper than 0.1 eV were 0.3 eV from measured ones on average, and anion vacancies' 0.5 eV."}, "notes": ["Charges from +2 to −2 were calculated, in a supercell of 60 atoms whose images lie 10.1 Å apart. There, at one mean-value k-point, away from Γ, VASP relaxed 18 defect structures with PBEsol, and then, with r²SCAN+rVV10, the best at each charge that the defect held. A relaxation stops, often at its first step in the second functional, once it is predicted to gain under 4 meV more in the first or 8 meV in the second, and that gain is counted. One that runs out of steps may have up to 50 meV left. The size correction (after Kumagai and Oba) uses a static permittivity of 8.2 to 9.1 by axis. Of three sites it is on the one that is lowest at a charge of 0, by 0.00 and 0.05 eV in PBEsol. Its other charges were started only there, and on another site its levels may differ.", "An electron that might trap itself beside it wasn't sought.", "The remaining notes are on the crystal's structure and ground state.", "The gap in r²SCAN+rVV10 is typically 20 to 30% too narrow, by our tests."], "caution": "Some of these results are doubtful; see the notes after them.", "structure": {"cell": {"a": 6.738, "b": 7.568, "c": 11.951, "beta": 123.17}, "sites": [["Ba", "4e", 0.2103, 0.0932, 0.2497], ["P", "4e", 0.1067, 0.6154, 0.061], ["S", "4e", 0.1369, 0.2054, 0.9622], ["S", "4e", 0.283, 0.7023, 0.9784], ["S", "4e", 0.3136, 0.5265, 0.2508]], "relaxed_in": "r²SCAN+rVV10", "starting_structure": "a measured one from the Crystallography Open Database"}, "values": {"stable_charges": null, "transition_levels": null}, "ground_state": {"method": "r²SCAN+rVV10", "program": "our DFT code", "energy_above_hull_meV_per_atom": 0, "magnetic_order": "none"}, "notes_on_the_results": {"notes": ["VASP then ran HSE06 on four of the defect's structures and on the perfect cell, with the atoms held. Those are the states that were stable in r²SCAN or might become so, and the hybrid hasn't tested any other charge. The valence-band top is the perfect cell's highest level, moved by r²SCAN's step from its k-point to the true top, and the gap of 4.3 eV is HSE06's by our DFT code.", "Its levels in HSE06 aren't settled, since the study in r²SCAN, with self-interaction taken out, traps a hole on it, and the hybrid binds it less than that study does, and by under 0.6 eV if at all, on a structure from that study.", "Counting from the valence-band top, the study from r²SCAN+rVV10's energies, in the same gap, has (+1/0) at 0.35 eV; (0/−2) at 3.79 eV. That study's energy at a charge of +1 isn't plain r²SCAN's, whose self-interaction tends to spread a carrier. The trapped hole's energy is taken from its orbital, as calculated in the same structure without that carrier. Not all of that study's levels are settled.", "These further numbers aren't settled. By HSE06's own states, at +1, 0, −1 and −2, (+1/0) lies 0.01 eV above the valence-band top, and (0/−2) lies 0.46 eV below the conduction-band bottom."]}, "run_times": {"this_property": ["Our DFT code, r²SCAN single point (20 atoms, 24 k-points): 14 s on 4 vCPUs (AMD EPYC).", "Our DFT code, r²SCAN single point (20 atoms, 72 k-points): 11 s on 16 vCPUs (AMD EPYC).", "Our DFT code, r²SCAN single point with band energies, 2 runs (20 atoms, 24 k-points): 9 s (bands at 31 k-points) and 14 s (bands at 52 k-points) on 16 vCPUs (AMD EPYC).", "Our DFT code, r²SCAN single point with band energies (20 atoms, 36 k-points, bands at 4 k-points): 16 s on 4 vCPUs (AMD EPYC).", "Our DFT code, HSE06 single point with band energies (20 atoms, 12 k-points, bands at 5 k-points): 3.0 min on 16 vCPUs (AMD EPYC).", "Our DFT code, r²SCAN DFPT Γ-point phonons, permittivity and Born charges with their ground state (20 atoms, 24 k-points, further k-points of its own for the field's response): 62 s on 16 vCPUs (AMD EPYC).", "pydefect, finite-size charge corrections, 32 runs: 2 to 8 s each on 4 vCPUs, summing to 1.8 min.", "Its runs, timed or not, include those on the perfect crystal, and the semilocal search for the defect's structures."]}}